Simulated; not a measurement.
{"formula": "CuScSeS", "space_group": "C2/m", "property": "band gap under pressure", "method": {"name": "r²SCAN, from cells of slightly less and more volume with the shape and atoms relaxed, at 0 K", "program": "dft", "known_error": "In our tests of r²SCAN on nine mostly stiff crystals without moments, the gap's dE/d ln V was on average 1.0 eV from the measured one and its dE/dP 7 meV per GPa, though a soft crystal's error per GPa can be many times that."}, "notes": ["The remaining notes are on the crystal's structure and ground state.", "r²SCAN puts Cu's and Ag's filled d levels too high, so such a compound's gap is typically 0.6 to 1.1 eV too narrow, and can close."], "structure": {"cell": {"a": 13.948, "b": 3.779, "c": 6.601, "beta": 115.74}, "sites": [["Cu", "4i", 0.0648, 0, 0.3909], ["Sc", "4i", 0.2534, 0, 0.2649], ["Se", "4i", 0.1269, 0, 0.8069], ["S", "4i", 0.3655, 0, 0.6914]], "relaxed_in": "r²SCAN", "starting_structure": "a calculated one, made by putting other elements into a structure from the Materials Project or the Crystallography Open Database and relaxing it with the learned potential PET-OMat"}, "values": {"gap_slope_with_pressure_meV_per_GPa": -36.9, "gap_slope_with_log_volume_eV": 2.47, "least_direct_gap_slope_with_log_volume_eV": 1.78, "hydrostatic_bulk_modulus_GPa": 67.1}, "ground_state": {"method": "r²SCAN", "program": "dft", "energy_above_hull_meV_per_atom": 1, "band_gap_eV": 1.01, "magnetic_order": "none"}, "notes_on_the_results": {"notes": ["With 2% less and more volume (steps of 0.02 in ln V), and the shape and atoms relaxed, the pressure changes by +1.40 and −1.28 GPa, which is a bulk modulus of 67.1 GPa. Each 1% of volume changes a by 0.22%, b by 0.27% and c by 0.43%, and the angles too.", "The r²SCAN gap changes by −51 meV when squeezed and by +48 meV when stretched, so dE/d ln V is 2.47 eV and dE/dP is −36.9 meV per GPa.", "The least direct gap changes by −36 meV when squeezed and by +36 meV when stretched, so its dE/d ln V is 1.78 eV and its dE/dP is −26.5 meV per GPa."]}, "run_times": {"this_property": ["r²SCAN relaxation in a fixed cell, 9 runs (8 atoms, 240 k-points): from 9 s (2 steps) to 16 s (5 steps) on 16 vCPUs (AMD EPYC), summing to 1.9 min.", "r²SCAN single point with band energies, 3 runs (8 atoms, bands at 74 k-points): from 22 s (60 k-points) to 27 s (160 k-points) on 4 vCPUs (AMD EPYC), summing to 72 s.", "Together these used 35 vCPU-minutes."]}}